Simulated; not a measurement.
{"formula": "AgIn5S8", "space_group": "F-43m", "property": "self-trapping of a carrier as a small polaron", "of": {"carrier": "hole"}, "method": {"name": "r²SCAN supercell at one k-point, searched from several distortions in PBEsol, with the carrier's self-interaction avoided by taking its energy from an orbital of the distorted, neutral cell and its forces from a run with a twentieth of it, and corrected for the cell's size", "program": "VASP 6.6.1, with our DFT code for the permittivities, and pydefect 0.10.1 for the correction", "known_error": "In 34 cases in oxides and halides, of which only three were free holes, it agreed with measurement on whether a carrier traps itself."}, "notes": ["The remaining notes are on the crystal's structure and ground state.", "r²SCAN puts Cu's and Ag's filled d levels too high, so such a compound's gap is typically 0.6 to 1.1 eV too narrow, and can close."], "caution": "Some of these results are doubtful; see the notes after them.", "structure": {"cell": {"a": 10.882}, "sites": [["Ag", "4a", 0, 0, 0], ["In", "4c", 0.25, 0.25, 0.25], ["In", "16e", 0.6309, 0.6309, 0.6309], ["S", "16e", 0.3839, 0.3839, 0.3839], ["S", "16e", 0.8676, 0.8676, 0.8676]], "relaxed_in": "r²SCAN", "starting_structure": "a calculated one from the Materials Project"}, "values": {"trapping_energy_eV": null}, "ground_state": {"method": "r²SCAN", "program": "our DFT code", "energy_above_hull_meV_per_atom": 0, "magnetic_order": "none"}, "notes_on_the_results": {"notes": ["The supercell has 56 atoms, and its images lie 10.9 Å apart. In that cell, at one mean-value k-point, away from Γ, VASP relaxed five starting distortions with PBEsol, and then with r²SCAN the lowest that stayed localised. In r²SCAN, at that k-point, the undistorted cell's highest filled orbital is 57% on S, 36% on Ag and 7% on In, counting only what lies within spheres about the atoms. The hole's level is the energy of the highest filled orbital of the distorted, neutral cell.", "The numbers below aren't settled, and the hole may not be trapped at all, since it is spread over many atoms, and bound only by the correction for the cell's size.", "The hole may trap itself, but gains only 0.10 eV over a free one at the valence-band top, which is within this method's error. Its level lies 0.25 eV above that edge, and the distortion costs 0.15 eV of that. But here the hole lies on a row of Ag atoms, 7.69 Å apart, that runs right through the supercell and its images, though the correction for the cell's size takes it for a point charge. So its shape and its level's depth can't be trusted, and its gain is probably too large. In Ca₃SrO₄, the one oxide whose holes we tested for this, in PBEsol, larger cells lowered the gain by up to 0.1 eV.", "18% of its orbital is on one Ag, with 16% on another Ag and 42% in all on four S, up to 7.7 Å away. The first Ag's 4 bonds to S, of 2.49 Å, change by between −0.02 and +0.02 Å.", "These energies already include pydefect's correction for the cell's small size, mostly for the ions' polarisation beyond it. It lowers the hole's energy by 0.10 eV and deepens its level by 0.18 eV, but those parts depend on the supercell, and only the totals belong to the crystal. The correction uses a high-frequency permittivity of 6.7, and a static permittivity of 12.8, from our DFT code's perturbation theory with r²SCAN. That functional gives this crystal a direct gap of only 0.51 eV, so the permittivity is a rough one, from a coarse k-mesh that avoids the points of high symmetry.", "Hopping barrier: not settled, since at a hop's midpoint the carrier spreads too far for this cell to show whether it is still bound.", "The remaining notes are on the crystal's structure and ground state.", "Learned potentials relaxed some other structures of this formula and put them higher, and DFT didn't calculate them, so one may still be lower."]}, "run_times": {"this_property": ["Our DFT code, r²SCAN single point (14 atoms, 3×3×3 k-mesh): 5 s on 4 vCPUs (AMD EPYC 9R45).", "Our DFT code, r²SCAN DFPT permittivity and Born charges with their ground state (14 atoms, 3×3×3 k-mesh): 5.4 min on 4 vCPUs (Intel Xeon).", "Our DFT code, r²SCAN DFPT Γ-point phonons with their ground state (14 atoms, 3×3×3 k-mesh): 10 min on 16 vCPUs (Intel Xeon).", "pydefect, finite-size charge corrections, 6 runs: 2 to 4 s each on 4 vCPUs (Intel Xeon), summing to 18 s."]}}